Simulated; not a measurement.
{"material": "amorphous Hf₅₄Si₃₂Zr₁₄ oxide", "family": "amorphous high-κ oxides", "design": {"base": "Hf", "second": "Si", "second_percent": 32, "third": "Zr", "third_percent": 14, "fourth": null, "fourth_percent": 0, "nitrogen": 0}, "nominal_atomic_percent": {"Hf": 18.0, "O": 66.67, "Si": 10.67, "Zr": 4.67}, "method": "One cell of this glass, which learned potentials quenched from the melt and DFT then relaxed. One cell's values scatter about the glass's. Springs kept the hot anions from pairing. So fast a quench leaves more disorder than a real glass has, and the composition may really crystallise or unmix. VASP then calculated the cells in r²SCAN+rVV10 at one k-point, without spin. A cell counts as relaxed if no force is over 0.15 eV/Å. A learned potential proposes how the ions follow a strain or a field, and directions in which it slides are pinned. That can leave one cell's modulus a fifth too high. The moduli are Voigt's averages, an upper bound. Neighbours are counted within 1.32 times the cation's usual distance to its three nearest anions, and their means are over the cations. The mean bond length averages each kind of bond's median. The formation energy is from the elements' crystals and molecules, whose runs had their own cutoff and k-meshes, with no correction. The electrons' responses are plain r²SCAN's. The spectrum is of independent electrons on a finer mesh, with the empty bands raised by HSE06's shift. Tauc's line is fitted where α is 30,000 to 200,000 per cm, and no gap is given where it ends well below the cells' lowest transitions. The index is at 633 nm, from ε∞ in a finite field, with that spectrum's dispersion.", "check_against_measurements": {"summary": "Against measurements on dense films and bulk glasses of oxides and oxynitrides, this method's mean error, and its root-mean-square error in a change, were: density 1% low and 5% (45 cases); Young's modulus 18% low and 21% (29 cases); index 1% high and 3% (34 cases); dielectric constant κ 3% low and 37% (76 cases); Tauc gap 13% low and 23% (31 cases, and 1 with no value). Over amorphous materials of all sorts, they were 1% high and 2% for 50 bond lengths, and 1% high and 13% for 53 coordination numbers. No formation energy or thermal conductivity was compared.", "properties": {"density": {"bar": "met", "least_change_taken_as_resolved": "12%"}, "Young's modulus": {"bar": "missed, with an error in a change of 21% (23% among films), against a bar of 11% and 64% for predicting no change", "least_change_taken_as_resolved": "26%"}, "refractive index": {"bar": "missed, with an error in a change of 4.1% among films, against a bar of 3.5% and 19% for predicting no change", "least_change_taken_as_resolved": "7%"}, "dielectric constant κ": {"bar": "missed, with an error in a change of 37% (45% among films), against a bar of 15% and 90% for predicting no change", "least_change_taken_as_resolved": "57%"}, "Tauc gap": {"bar": "missed, with an error in a change of 23%, against a bar of 9% and 39% for predicting no change", "least_change_taken_as_resolved": "26%"}, "mean bond length": {"bar": "missed, with an error in a change of 2.7% among films, against a bar of 2% and 22% for predicting no change", "least_change_taken_as_resolved": "4%"}, "mean coordination number": {"bar": "missed, with an error in a change of 13% (15% among films), against a bar of 10% and 69% for predicting no change", "least_change_taken_as_resolved": "17%"}}}, "atoms_in_the_cell": {"Hf": 18, "O": 68, "Si": 11, "Zr": 5}, "density_g_per_cm3": 6.421, "youngs_modulus_gpa": 100.935, "mean_coordination": 5.618, "mean_bond_length_angstrom": 1.992, "formation_energy_ev_per_atom": -3.428, "static_dielectric_constant": 14.566, "refractive_index": 1.91, "tauc_gap_ev": 5.585, "bulk_modulus_gpa": 81.083, "shear_modulus_gpa": 39.045, "electronic_dielectric_constant": 3.555, "hse06_gap_between_levels_at_gamma_ev": 5.396, "failures": [], "structure_from_the_learned_potential": {"cubic_cell_side_angstrom": 10.964, "positions_angstrom": {"Hf": [[2.671, 9.588, 1.838], [1.389, 0.824, 4.551], [4.086, 7.096, 10.706], [9.572, 10.471, 5.853], [7.913, 9.88, 0.913], [5.005, 3.022, 9.324], [9.124, 1.653, 2.998], [4.458, 0.517, 7.274], [6.534, 4.594, 5.823], [5.022, 5.242, 2.8], [5.552, 1.543, 1.825], [7.139, 6.774, 10.602], [8.516, 5.663, 2.681], [3.227, 3.505, 6.094], [2.226, 4.924, 8.95], [1.109, 1.496, 7.867], [5.031, 10.451, 10.409], [10.289, 6.941, 10.398]], "O": [[0.823, 4.691, 3.36], [3.919, 8.49, 6.046], [2.403, 2.833, 4.259], [5.91, 4.473, 7.814], [7.773, 7.439, 2.816], [1.893, 8.795, 7.777], [4.392, 2.542, 7.365], [2.563, 10.699, 3.449], [6.394, 8.435, 4.991], [4.34, 1.701, 0.022], [5.007, 3.417, 2.025], [8.75, 6.097, 9.327], [7.862, 5.058, 0.849], [8.247, 5.433, 6.423], [0.476, 6.499, 8.072], [9.203, 0.095, 1.907], [10.959, 10.94, 8.772], [1.583, 3.433, 7.497], [10.483, 6.121, 1.313], [4.449, 9.68, 8.244], [2.494, 0.492, 9.045], [3.421, 5.145, 7.256], [1.313, 7.235, 5.636], [8.729, 10.545, 10.184], [10.928, 0.994, 6.274], [8.684, 10.292, 7.585], [3.331, 9.1, 10.446], [3.674, 7.158, 8.463], [4.588, 6.869, 3.974], [5.485, 6.49, 6.499], [4.302, 10.666, 1.432], [9.61, 3.257, 8.404], [6.141, 8.75, 10.833], [3.324, 7.635, 1.569], [0.919, 8.111, 0.179], [8.682, 7.937, 0.27], [6.964, 9.817, 2.753], [0.558, 2.208, 9.87], [2.919, 3.217, 9.702], [8.324, 0.79, 4.733], [8.885, 9.001, 4.504], [2.325, 6.023, 10.749], [1.185, 8.145, 2.842], [6.709, 3.254, 10.326], [2.598, 1.092, 6.32], [7.029, 2.712, 5.778], [9.372, 3.094, 0.112], [7.586, 2.531, 1.799], [5.965, 6.822, 9.061], [5.946, 1.352, 3.729], [1.865, 2.8, 1.637], [5.963, 0.282, 6.073], [10.368, 8.696, 9.225], [1.533, 10.806, 0.59], [4.32, 5.142, 9.535], [0.157, 4.794, 9.814], [10.746, 4.457, 5.893], [6.577, 0.365, 0.478], [4.655, 4.263, 4.903], [5.526, 6.223, 0.927], [9.961, 6.252, 4.083], [0.028, 1.75, 3.461], [6.881, 5.1, 3.726], [9.33, 3.882, 3.543], [10.447, 8.597, 6.547], [5.46, 0.949, 8.935], [2.96, 5.032, 2.484], [0.233, 10.109, 4.586]], "Si": [[6.746, 1.291, 5.102], [4.957, 5.854, 8.057], [7.436, 8.705, 3.781], [9.546, 10.109, 8.925], [10.496, 4.694, 4.362], [0.761, 7.753, 7.061], [10.37, 3.335, 9.838], [5.068, 7.561, 5.312], [2.076, 3.717, 2.927], [7.825, 3.442, 0.467], [3.541, 8.516, 7.614]], "Zr": [[1.337, 9.655, 9.863], [10.925, 8.11, 4.405], [1.532, 6.503, 1.682], [2.303, 1.737, 0.025], [9.706, 5.092, 7.592]]}}, "structure_relaxed_by_dft": {"cubic_cell_side_angstrom": 10.942, "positions_angstrom": {"Hf": [[2.652, 9.553, 1.823], [1.383, 0.828, 4.543], [4.087, 7.077, 10.678], [9.55, 10.475, 5.847], [7.893, 9.845, 0.916], [4.999, 3.013, 9.286], [9.099, 1.651, 2.976], [4.424, 0.512, 7.265], [6.529, 4.599, 5.786], [5.033, 5.231, 2.788], [5.54, 1.518, 1.824], [7.134, 6.758, 10.571], [8.54, 5.685, 2.648], [3.214, 3.504, 6.079], [2.213, 4.921, 8.933], [1.103, 1.501, 7.846], [5.023, 10.431, 10.386], [10.285, 6.926, 10.385]], "O": [[0.809, 4.679, 3.336], [3.906, 8.479, 6.036], [2.394, 2.828, 4.253], [5.898, 4.456, 7.79], [7.774, 7.456, 2.796], [1.888, 8.791, 7.761], [4.382, 2.532, 7.336], [2.543, 10.69, 3.419], [6.385, 8.422, 4.986], [4.343, 1.691, 0.025], [4.999, 3.402, 2.025], [8.742, 6.082, 9.312], [7.843, 5.043, 0.841], [8.24, 5.441, 6.404], [0.495, 6.48, 8.071], [9.194, 0.062, 1.923], [10.939, 10.915, 8.737], [1.574, 3.439, 7.487], [10.444, 6.114, 1.33], [4.451, 9.65, 8.242], [2.503, 0.485, 9.013], [3.419, 5.136, 7.243], [1.316, 7.218, 5.625], [8.732, 10.531, 10.185], [10.897, 1.024, 6.256], [8.652, 10.261, 7.572], [3.318, 9.074, 10.437], [3.645, 7.139, 8.452], [4.565, 6.854, 3.965], [5.474, 6.479, 6.485], [4.287, 10.639, 1.421], [9.589, 3.234, 8.392], [6.132, 8.727, 10.81], [3.327, 7.603, 1.569], [0.93, 8.09, 0.182], [8.675, 7.919, 0.272], [6.926, 9.829, 2.755], [0.564, 2.19, 9.853], [2.924, 3.195, 9.661], [8.301, 0.792, 4.717], [8.875, 9.008, 4.496], [2.31, 5.998, 10.74], [1.179, 8.144, 2.827], [6.701, 3.251, 10.291], [2.586, 1.091, 6.303], [7.034, 2.718, 5.775], [9.358, 3.075, 0.13], [7.556, 2.504, 1.789], [5.932, 6.808, 9.049], [5.911, 1.369, 3.741], [1.866, 2.796, 1.624], [5.948, 0.287, 6.081], [10.351, 8.675, 9.21], [1.528, 10.785, 0.579], [4.298, 5.13, 9.519], [0.154, 4.776, 9.809], [10.73, 4.429, 5.882], [6.57, 0.36, 0.464], [4.651, 4.253, 4.895], [5.521, 6.204, 0.922], [9.941, 6.241, 4.095], [0.021, 1.758, 3.457], [6.884, 5.119, 3.715], [9.295, 3.881, 3.519], [10.418, 8.574, 6.542], [5.437, 0.95, 8.917], [2.964, 5.021, 2.502], [0.251, 10.088, 4.613]], "Si": [[6.73, 1.295, 5.103], [4.942, 5.831, 8.035], [7.421, 8.713, 3.776], [9.521, 10.087, 8.909], [10.465, 4.678, 4.352], [0.758, 7.738, 7.051], [10.35, 3.313, 9.828], [5.056, 7.551, 5.297], [2.069, 3.706, 2.92], [7.804, 3.429, 0.467], [3.532, 8.499, 7.603]], "Zr": [[1.332, 9.64, 9.839], [10.9, 8.106, 4.397], [1.548, 6.479, 1.695], [2.313, 1.727, 0.019], [9.685, 5.076, 7.58]]}}, "run_times": ["melt and quench on the learned potential PET-MAD-S 1.6 (with VASP's single points, to correct its pressure), 6 runs (99 to 102 atoms): 2,975 to 6,195 s each on 4 vCPUs (AMD EPYC, Intel Xeon).", "r²SCAN+rVV10 relaxation in VASP, 6 runs (99 to 102 atoms): 358 to 853 s each on 16 vCPUs (AMD EPYC, Intel Xeon).", "r²SCAN response to a field in VASP, 4 runs (99 to 102 atoms): 1,378 to 2,530 s each on 16 vCPUs (AMD EPYC).", "r²SCAN+rVV10 force constants in VASP, 4 runs (99 to 102 atoms): 811 to 1,003 s each on 16 vCPUs (AMD EPYC, Intel Xeon).", "r²SCAN+rVV10 elastic constants in VASP, 5 runs (99 to 102 atoms): 897 to 1,695 s each on 16 vCPUs (AMD EPYC).", "HSE06 levels in VASP, 4 runs (99 to 102 atoms): 136 to 356 s each on 16 vCPUs (AMD EPYC, Intel Xeon).", "r²SCAN optical spectrum in VASP, 4 runs (99 to 102 atoms): 416 to 983 s each on 16 vCPUs (AMD EPYC).", "r²SCAN+rVV10 elastic constants in VASP, with no result: 870 s on 16 vCPUs (Intel Xeon)."]}